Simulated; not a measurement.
{"formula": "Ba2ZnIn7", "space_group": "P-4m2", "property": "orbital make-up of the electronic states", "method": {"name": "r²SCAN, with Löwdin's projections of the states", "program": "our DFT code", "known_error": "In our tests on 61 crystals, our DFT code and VASP agreed within 0.05 eV on a centre and 1 point on a share nine times in ten, but another choice of orbitals often changes a share by 10 to 60% of itself, and typically moves a centre by 0.1 eV, or by 0.3 for an early metal's d and 0.7 for a metal's p."}, "notes": ["Our DFT code projects the states on free atoms' orbitals, made orthogonal by Löwdin's method, and our own script averages over energy, so counts and shares are approximate.", "A shell's centre is the mean energy of the middle 80% of its filled states, over all its element's atoms, and its marks are the means around their 10% and 90% points. Its count includes its share of the bonds, so a formally empty shell has one too.", "In our tests against measurement (in arXiv:1505.05245 and arXiv:2007.11150), r²SCAN put the d states of Zn and Cd 1.6 to 3.2 eV too high.", "Energies are from the Fermi level, and states are counted down to −17 eV. A shell may have gaps between its marks, so its centre is a mean and needn't be a level. Weight in a distant band can pull a mark far out, and the centre too.", "Densities of states are of both spins, and are converged to about 5%, except beside narrow peaks and in dips. Those at the Fermi level are averaged over about 0.1 eV, so beside a steep edge they take in its tail.", "The rest of the states lies in shells that aren't named, such as most elements' outer s, or in no orbital, as between the atoms. Most metals' empty p shells aren't projected on, so their neighbours' counts and shares take in part of that weight.", "The empty d shell of Ba is projected on for the shares, and not for the counts.", "The d shell of Ba is wide enough to take in part of the neighbours' states, so its weight at the Fermi level can be too high.", "These states are calculated without spin–orbit coupling, which would split Ba 5p and In 5p."], "structure": {"cell": {"a": 4.92, "c": 12.024}, "sites": [["Ba", "2g", 0, 0.5, 0.2432], ["Zn", "1a", 0, 0, 0], ["In", "1b", 0.5, 0.5, 0], ["In", "1c", 0.5, 0.5, 0.5], ["In", "1d", 0, 0, 0.5], ["In", "2g", 0, 0.5, 0.6383], ["In", "2g", 0, 0.5, 0.8749]], "relaxed_in": "r²SCAN", "starting_structure": "a calculated one from the Alexandria database"}, "values": {"filled_shells": {"Ba 5p": {"electrons_per_atom": 6.0, "centre_eV": -14.11, "lower_mark_eV": -14.2, "upper_mark_eV": -13.9}, "Zn 3d": {"electrons_per_atom": 10.0, "centre_eV": -7.33, "lower_mark_eV": -7.5, "upper_mark_eV": -7.1}, "In 5s": {"electrons_per_atom": 1.2, "centre_eV": -5.72, "lower_mark_eV": -8.4, "upper_mark_eV": -2.2}, "In 5p": {"electrons_per_atom": 2.4, "centre_eV": -2.72, "lower_mark_eV": -7.3, "upper_mark_eV": -0.6}}, "states_at_the_fermi_level_per_eV_per_atom": 0.31, "mean_states_per_eV_per_atom_in_ranges_from_the_fermi_level": {"−1.5 to 0 eV": 0.46, "−0.3 to 0 eV": 0.36, "0 to 0.3 eV": 0.27, "0 to 1.5 eV": 0.36}, "shares_at_the_fermi_level_percent": {"In 5p": 63, "Ba 5d": 19, "In 5s": 10, "the rest": 8}, "states_at_the_fermi_level_per_eV_per_atom_of_its_element": {"Ba 5d": 0.29, "Zn 3d": 0.007, "In 5s": 0.044, "In 5p": 0.28}}, "ground_state": {"method": "r²SCAN", "program": "our DFT code", "energy_above_hull_meV_per_atom": 20, "magnetic_order": "none"}, "notes_on_the_results": {"notes": ["Within 1.5 eV of the Fermi level the density of states, per eV and atom and averaged over about 0.1 eV, is highest (0.63) at +1.15 eV. Within 1.5 eV of the Fermi level it is lowest (0.19) at +0.35 eV."]}, "run_times": {"this_property": ["Our DFT code, r²SCAN single point with density of states, 2 runs (10 atoms, 147 k-points, 1,176-point k-mesh for the density of states): 40 to 46 s each on 16 vCPUs (AMD EPYC).", "Of these, the runs added for the analysis of the shells (methods run: r²SCAN) used 12 vCPU-minutes.", "Of these, the runs added for the analysis of the Fermi level (methods run: r²SCAN) used 11 vCPU-minutes.", "A calculation may also rest on runs that weren't added for it."]}}